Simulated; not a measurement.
{"material": "amorphous SiO₂/largely crystalline HfO₂ with an oxide layer of Sc, at 10.9×10¹⁴ cations/cm²", "family": "thinner and thicker dipole layers between amorphous silica and largely crystalline hafnia", "design": {"dopant": "Sc", "codopant": null, "share": 50, "cations": 12}, "added_cations_1e14_per_cm2": {"Sc": 10.88}, "method": "Learned potentials made this structure. NEP89 quenched the two films, and PET-MAD relaxed them, and then, with every mass set to 25 u, melted the middle of the stack at 5000 K, held it at 3200 K for 4.5 ps, cooled it to 1400 K in 9 ps and then to 100 K, and relaxed it. r²SCAN at 500 eV (PAW, Γ point, dipole correction) then relaxed it for up to 12 steps, towards 0.12 eV/Å. Atoms tagged 0 stayed where the potentials put them, and those tagged 2 moved as one body. The undoped stacks' and crystalline oxides' values were calculated beforehand in the DFT code, with the same PAW files. A threshold shift is the vacuum step of a blank, which is the same stack with a layer of HfO₂, less this stack's. The blank's layer has as many cations as this one. What HSE06 adds to the blank is taken from a blank with eight. No cell was tested for whether bonds still join the silica to the hafnia.", "check_against_measurements": "At this dose the method failed its check. With La, Al and Y, mean shifts from the blank were 0.37 V off, where predicting no shift gives 0.29, though the three came out in the measured order. From the stack with no layer, which wasn't the check's zero, they were 0.20 V off. The measured values were interpolated or scaled from other doses, and the other elements and quantities are unchecked at this one. Measured with Sc alone, in other stacks: −0.05 V for a whole film of its oxide, with fixed charge taken out (Adachi et al., ECS Transactions 11(4), 157, 2007).", "limits": "There is no silicon channel, gate metal or fixed charge, and the layer was put at the interface by hand. The potentials have no explicit long-range electrostatics. PET-MAD's energies favour large dipoles more than r²SCAN's do, so it probably exaggerates differences between layers. The slab's free faces can set its gap. The melt's height is fixed by an assumed volume for each oxide, which the added thickness mostly repeats.", "note": "This is one small glass. Its step scatters from glass to glass by 0.6 to 1.2 V, depending on the layer, so only the mean of many is a prediction. A state's shares are as the DFT code divides it among the atoms, and another division would give other shares.", "zero_of_the_shifts": "The blank only adds HfO₂ to HfO₂, which should shift nothing, yet its vacuum step lies 0.41 ± 0.05 V from that of the stack with no layer, for an unknown cause. So the zero of these shifts is unsure by about that much, and those from the blank were mostly more negative than the measured ones. This layer's mean shift is negative from the blank and positive from the stack with no layer, so the calculation doesn't show which way it moves a threshold.", "threshold_shift_of_all_cells_V": {"mean": -0.152, "standard_error": 0.078, "cells": 127, "mean_from_the_stack_with_no_layer": 0.263}, "r2SCAN": {"vacuum_step_hafnia_less_silica_eV": -1.483, "slab_gap_eV": 3.993, "highest_filled_state_shares": {"Si": 0.01, "O": 0.95, "Hf": 0.01, "Sc": 0.02}, "lowest_empty_state_shares": {"Si": 0.0, "O": 0.4, "Hf": 0.59, "Sc": 0.01}, "threshold_shift_V": -0.369, "largest_force_left_eV_per_angstrom": 0.053, "dopants": {"Sc": {"effective_coordination_number": 4.88, "oxygen_bond_angstrom": 2.06, "share_of_its_oxygens_on_Si": 0.32, "share_of_its_oxygens_on_Hf": 0.68}}, "Si_O_Si_bridges": 41, "oxygens_on_one_Si": 14, "O_O_bonds": 0}, "structure_from_the_learned_potentials": {"cell_angstrom": [10.5, 10.5, 30.0], "elements": "Si O O O O O O Si O Si O O Si O Si Si O O O O O O O Si O Si Si Si O Si O O Si O Si O O O Si Si O O O O O O Si Si O O O O O O Si Si O O O O O Si Si O O O O Si O Si O Si Hf O O Hf O O Hf Hf Hf O O Hf O O Hf O O O O O O Hf Hf O O Hf O O O O O O O O Hf O O Hf O O Hf Hf O O Hf O O O O O O Hf O Hf O O O Hf O O O Hf Hf Hf Hf O O O O O Hf Hf O Sc O Sc O O Sc Sc O Sc Sc Sc O O O O O Sc O Sc Sc O O Sc O O O O O Sc", "tags": "111010101010111010011001010101100011111010010110000111001101001101000001211112221112221121212212111211121112221221221211222121111212212121212222111111111111111111111111111111", "positions_angstrom": [[8.068, 3.224, 11.611], [5.156, 5.909, 16.1], [0.98, 6.785, 12.606], [4.388, 4.452, 6.289], [4.331, 7.592, 10.523], [7.135, 4.186, 6.222], [1.565, 3.462, 12.195], [8.097, 5.47, 6.597], [4.44, 1.388, 12.194], [2.338, 1.19, 6.033], [5.941, 1.214, 10.012], [5.652, 2.505, 7.666], [5.838, 7.512, 9.866], [6.787, 6.21, 10.256], [10.052, 6.064, 12.306], [0.326, 8.301, 8.658], [9.886, 7.273, 16.059], [5.387, 7.601, 8.267], [7.51, 8.94, 7.2], [3.754, 10.063, 10.335], [6.233, 3.649, 14.565], [2.685, 3.723, 8.001], [7.8, 0.941, 7.791], [0.416, 3.493, 11.039], [9.202, 10.196, 5.645], [4.427, 0.982, 10.602], [0.176, 9.542, 5.976], [2.044, 7.72, 13.383], [9.549, 5.746, 5.896], [10.223, 8.606, 15.246], [8.939, 7.134, 11.818], [5.148, 8.707, 6.005], [6.307, 1.23, 8.438], [0.181, 9.492, 7.59], [3.044, 8.631, 10.621], [7.624, 4.515, 12.469], [9.456, 8.088, 9.45], [4.953, 4.343, 12.398], [7.34, 5.017, 9.314], [5.132, 10.328, 6.261], [9.628, 2.656, 11.649], [1.743, 5.409, 6.061], [5.978, 4.854, 8.503], [10.421, 9.807, 16.35], [0.517, 6.892, 7.868], [3.418, 2.044, 9.865], [6.232, 4.741, 13.29], [0.481, 6.482, 6.294], [0.49, 7.967, 5.508], [2.345, 2.781, 5.576], [3.814, 0.568, 5.716], [6.974, 8.593, 10.389], [1.719, 8.461, 9.629], [10.339, 5.024, 11.028], [2.765, 4.144, 6.431], [6.256, 7.944, 6.936], [7.758, 3.649, 10.074], [6.473, 8.279, 15.689], [8.501, 5.274, 8.173], [2.605, 8.669, 12.189], [6.557, 0.323, 5.598], [7.849, 10.387, 6.529], [6.358, 6.763, 15.292], [3.193, 6.904, 14.156], [1.267, 0.123, 5.404], [0.961, 2.782, 9.679], [5.297, 0.058, 7.887], [2.272, 2.344, 8.746], [1.971, 1.234, 7.617], [5.749, 4.013, 7.112], [7.004, 6.656, 6.317], [8.588, 8.39, 10.794], [9.96, 2.212, 24.161], [1.744, 7.526, 20.909], [9.908, 3.819, 20.498], [8.484, 3.828, 19.006], [9.804, 2.041, 18.596], [3.562, 3.96, 24.588], [2.12, 7.459, 23.066], [4.711, 5.709, 24.154], [3.04, 6.125, 16.02], [7.175, 0.48, 20.961], [4.65, 3.774, 20.374], [9.958, 5.711, 24.17], [5.96, 5.71, 22.569], [6.002, 0.459, 24.535], [0.657, 2.173, 20.36], [1.852, 4.007, 20.94], [8.811, 7.462, 24.596], [9.108, 9.038, 14.187], [8.814, 0.468, 24.596], [9.908, 0.518, 20.64], [8.812, 3.96, 24.591], [4.709, 9.206, 24.16], [0.369, 9.186, 20.466], [0.71, 9.204, 22.584], [2.789, 7.766, 17.051], [5.795, 0.802, 17.515], [4.027, 8.968, 19.837], [0.753, 3.962, 24.534], [6.834, 7.39, 20.587], [9.338, 5.696, 18.864], [7.234, 3.984, 20.887], [3.238, 9.208, 22.772], [6.71, 5.055, 18.59], [6.713, 9.707, 18.68], [0.319, 5.716, 20.476], [8.489, 2.212, 22.772], [0.754, 0.461, 24.534], [7.375, 7.461, 23.062], [8.302, 3.677, 16.971], [3.562, 7.459, 24.587], [9.961, 9.21, 24.171], [5.844, 5.551, 20.347], [8.488, 9.213, 22.785], [3.234, 5.71, 22.771], [9.887, 1.511, 16.354], [0.717, 2.21, 22.579], [4.907, 0.907, 19.658], [1.584, 9.397, 18.772], [0.708, 5.714, 22.582], [3.241, 2.208, 22.778], [6.003, 3.966, 24.534], [5.967, 2.27, 20.559], [3.563, 0.457, 24.59], [8.428, 0.414, 19.166], [1.271, 5.478, 15.483], [1.457, 1.214, 16.373], [1.898, 0.466, 20.961], [7.376, 0.462, 23.068], [9.705, 7.43, 20.735], [8.487, 5.712, 22.781], [6.002, 7.456, 24.53], [6.401, 4.223, 16.606], [7.373, 3.962, 23.062], [3.0, 4.294, 19.228], [4.709, 2.209, 24.167], [5.86, 0.684, 15.546], [5.963, 2.216, 22.584], [7.136, 2.144, 18.932], [0.752, 7.462, 24.544], [5.963, 9.205, 22.577], [2.124, 3.959, 23.062], [2.126, 0.458, 23.063], [6.916, 10.281, 13.407], [3.492, 3.137, 12.654], [2.969, 3.079, 14.563], [1.062, 3.966, 14.264], [3.729, 0.341, 17.316], [8.057, 0.58, 17.084], [1.939, 9.719, 16.701], [3.082, 0.254, 19.344], [7.593, 5.843, 15.845], [8.708, 0.392, 12.808], [5.819, 9.358, 20.415], [9.587, 5.335, 15.798], [1.281, 8.625, 14.576], [1.608, 5.765, 18.971], [3.119, 4.351, 17.204], [5.166, 2.712, 17.192], [2.248, 2.32, 18.96], [2.81, 7.574, 19.133], [7.342, 1.96, 12.255], [5.981, 1.438, 13.676], [8.412, 7.443, 19.187], [9.836, 5.196, 13.679], [9.165, 9.766, 11.333], [7.54, 9.899, 15.283], [9.372, 9.144, 18.985], [4.172, 6.081, 19.452], [10.433, 3.32, 15.66], [9.0, 1.142, 14.657], [6.191, 6.304, 13.736], [3.059, 2.386, 16.583]]}, "structure_after_r2SCAN": {"cell_angstrom": [10.5, 10.5, 30.0], "elements": "Si O O O O O O Si O Si O O Si O Si Si O O O O O O O Si O Si Si Si O Si O O Si O Si O O O Si Si O O O O O O Si Si O O O O O O Si Si O O O O O Si Si O O O O Si O Si O Si Hf O O Hf O O Hf Hf Hf O O Hf O O Hf O O O O O O Hf Hf O O Hf O O O O O O O O Hf O O Hf O O Hf Hf O O Hf O O O O O O Hf O Hf O O O Hf O O O Hf Hf Hf Hf O O O O O Hf Hf O Sc O Sc O O Sc Sc O Sc Sc Sc O O O O O Sc O Sc Sc O O Sc O O O O O Sc", "tags": "111010101010111010011001010101100011111010010110000111001101001101000001211112221112221121212212111211121112221221221211222121111212212121212222111111111111111111111111111111", "positions_angstrom": [[8.053, 3.26, 11.572], [5.057, 5.982, 15.925], [0.957, 6.889, 12.433], [4.388, 4.452, 6.289], [4.312, 7.603, 10.513], [7.135, 4.186, 6.222], [1.54, 3.592, 12.076], [8.097, 5.47, 6.597], [4.391, 1.376, 12.163], [2.338, 1.19, 6.033], [5.928, 1.222, 10.006], [5.652, 2.505, 7.666], [5.821, 7.52, 9.86], [6.768, 6.22, 10.253], [10.037, 6.144, 12.157], [0.326, 8.301, 8.658], [9.77, 7.361, 15.856], [5.387, 7.601, 8.267], [7.51, 8.94, 7.2], [3.758, 10.075, 10.232], [6.087, 3.695, 14.41], [2.685, 3.723, 8.001], [7.8, 0.941, 7.791], [0.381, 3.574, 10.937], [9.202, 10.196, 5.645], [4.417, 0.981, 10.575], [0.176, 9.542, 5.976], [1.992, 7.804, 13.268], [9.549, 5.746, 5.896], [10.138, 8.697, 15.073], [8.892, 7.206, 11.754], [5.148, 8.707, 6.005], [6.307, 1.23, 8.438], [0.181, 9.492, 7.59], [3.043, 8.661, 10.572], [7.582, 4.548, 12.414], [9.432, 8.078, 9.399], [4.904, 4.346, 12.188], [7.337, 5.038, 9.307], [5.132, 10.328, 6.261], [9.624, 2.747, 11.613], [1.743, 5.409, 6.061], [5.978, 4.854, 8.503], [10.288, 9.903, 16.174], [0.517, 6.892, 7.868], [3.393, 2.069, 9.894], [6.136, 4.774, 13.129], [0.481, 6.482, 6.294], [0.49, 7.967, 5.508], [2.345, 2.781, 5.576], [3.814, 0.568, 5.716], [6.942, 8.626, 10.336], [1.71, 8.472, 9.609], [10.305, 5.106, 10.873], [2.765, 4.144, 6.431], [6.256, 7.944, 6.936], [7.749, 3.655, 10.033], [6.397, 8.317, 15.517], [8.501, 5.274, 8.173], [2.601, 8.787, 12.132], [6.557, 0.323, 5.598], [7.849, 10.387, 6.529], [6.257, 6.812, 15.091], [3.124, 6.973, 14.045], [1.267, 0.123, 5.404], [0.928, 2.787, 9.623], [5.297, 0.058, 7.887], [2.272, 2.344, 8.746], [1.971, 1.234, 7.617], [5.749, 4.013, 7.112], [7.004, 6.656, 6.317], [8.558, 8.447, 10.717], [9.773, 2.349, 23.995], [1.57, 7.655, 20.742], [9.747, 3.952, 20.339], [8.329, 3.96, 18.852], [9.669, 2.163, 18.456], [3.375, 4.098, 24.422], [1.932, 7.596, 22.9], [4.523, 5.846, 23.988], [2.942, 6.233, 15.909], [7.013, 0.613, 20.803], [4.496, 3.896, 20.188], [9.771, 5.848, 24.004], [5.773, 5.847, 22.403], [5.815, 0.596, 24.369], [0.5, 2.308, 20.191], [1.683, 4.145, 20.778], [8.623, 7.599, 24.43], [9.047, 9.153, 14.004], [8.626, 0.605, 24.43], [9.747, 0.652, 20.5], [8.624, 4.097, 24.425], [4.521, 9.344, 23.994], [0.219, 9.324, 20.304], [0.522, 9.342, 22.418], [2.669, 7.888, 16.906], [5.666, 0.877, 17.365], [3.852, 9.106, 19.698], [0.566, 4.1, 24.368], [6.665, 7.514, 20.434], [9.154, 5.843, 18.726], [7.069, 4.111, 20.724], [3.05, 9.345, 22.606], [6.542, 5.155, 18.413], [6.59, 9.785, 18.544], [0.148, 5.856, 20.304], [8.302, 2.349, 22.606], [0.566, 0.598, 24.368], [7.188, 7.598, 22.897], [8.179, 3.758, 16.823], [3.374, 7.596, 24.421], [9.773, 9.348, 24.005], [5.682, 5.673, 20.166], [8.301, 9.35, 22.619], [3.047, 5.847, 22.605], [9.749, 1.64, 16.217], [0.529, 2.347, 22.413], [4.764, 1.014, 19.497], [1.436, 9.53, 18.611], [0.521, 5.851, 22.416], [3.053, 2.345, 22.612], [5.815, 4.103, 24.369], [5.81, 2.395, 20.39], [3.375, 0.594, 24.425], [8.283, 0.538, 19.03], [1.197, 5.561, 15.356], [1.321, 1.324, 16.233], [1.733, 0.6, 20.794], [7.189, 0.599, 22.902], [9.535, 7.578, 20.587], [8.3, 5.85, 22.615], [5.814, 7.593, 24.364], [6.276, 4.3, 16.434], [7.186, 4.1, 22.896], [2.839, 4.429, 19.077], [4.521, 2.346, 24.001], [5.765, 0.695, 15.42], [5.775, 2.353, 22.418], [6.995, 2.263, 18.782], [0.565, 7.599, 24.378], [5.776, 9.342, 22.411], [1.937, 4.096, 22.896], [1.938, 0.595, 22.898], [6.852, 10.312, 13.291], [3.436, 3.156, 12.502], [2.893, 3.135, 14.417], [1.011, 4.052, 14.128], [3.588, 0.441, 17.157], [7.931, 0.682, 16.956], [1.806, 9.83, 16.558], [2.925, 0.394, 19.178], [7.49, 5.872, 15.608], [8.652, 0.415, 12.708], [5.646, 9.482, 20.266], [9.492, 5.415, 15.616], [1.201, 8.71, 14.433], [1.438, 5.892, 18.797], [3.034, 4.447, 17.065], [5.059, 2.774, 17.001], [2.102, 2.448, 18.801], [2.652, 7.708, 18.976], [7.32, 1.989, 12.17], [5.943, 1.476, 13.581], [8.245, 7.607, 19.052], [9.83, 5.267, 13.512], [9.137, 9.845, 11.19], [7.466, 9.95, 15.174], [9.248, 9.283, 18.82], [4.011, 6.215, 19.29], [10.311, 3.42, 15.481], [8.843, 1.244, 14.544], [6.048, 6.346, 13.544], [2.943, 2.478, 16.441]]}, "run_times": ["melt and quench of 2 cells with the learned potential PET-MAD, 64 runs (174 atoms): 2,165 to 7,647 s each on 4 vCPUs (AMD EPYC, Intel Xeon).", "r²SCAN relaxation, 128 runs (174 atoms): 92 to 1,336 s each on 16 vCPUs (AMD EPYC, Intel Xeon).", "HSE06 single point, 4 runs (174 atoms): 486 to 856 s each on 16 vCPUs (AMD EPYC, Intel Xeon)."]}